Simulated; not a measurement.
{"material": "amorphous Tb₀.₆Si₀.₄O₁.₇ on 4H-SiC", "family": "amorphous insulators on GaN and silicon carbide", "design": {"channel": "4H-SiC", "host": "Tb", "guest": "Si", "share": 0.4, "nitrogen": 0}, "what": "band alignment of amorphous Tb₀.₆Si₀.₄O₁.₇ on 4H-SiC(0001)", "method": "The line-up is the mean of 10 stacks in r²SCAN, and the insulator's edges are the median of 6 vibrating cells in dielectric-dependent PBE0. All were quenched with the learned potential PET-MAD. The channel's edges are HSE06's, with spin–orbit coupling. The code is our DFT code, but for the channel's lattice and spin–orbit shift and the permittivity, which are VASP's. The interfaces are abrupt, with no interlayer. A stack has a gap if r²SCAN gives it over 0.3 eV at its one k-point. The others are averaged in, and the barriers are unsound if they are the majority. The optical permittivity is from r²SCAN in VASP.", "check_against_measurements": {"summary": "Barriers for holes were compared with 18 photoemission values from three groups, mostly of simple oxides on GaN. A change of insulator within one group's values was 0.63 eV off, against 1.03 eV for predicting no change, but among the metal oxides alone it was hardly better than predicting no change. Barriers for electrons failed the same check (1.6 eV off, no better than no change), and oxynitrides, the interface's own dipole and the other properties are unchecked.", "properties": {"barrier for holes": {"bar": "missed, with an error in a change of 0.63 eV, where 0.5 was allowed and predicting no change gives 1.03", "least_change_taken_as_resolved": "0.65 eV"}}, "failed": {"barrier for electrons": "an error in a change of 1.63 eV, against a bar of 0.50 and 1.60 for predicting no change"}}, "known_limit": "Against 12 measured cases on GaN and SiC, ten of this method's conduction edges were within about 0.8 eV, as often high as low. MgO's was about 3 eV too low, and that of an oxide of Al and Ti 1.5 eV too high. So a change in the barrier for electrons between insulators was no better than predicting none. Where our DFT code holds a lanthanide's 4f shell in the core, it uses pslibrary's PAW files with an added f projector. That projector was set by agreement with VASP, so a repeat in VASP isn't wholly independent.", "caveats": ["The learned potential treated Tb as Y. DFT has Tb with its 4f shell in the core, so the edges leave out any 4f levels.", "By our own rule, a cell is partly crystallised if its cations' strongest Bragg peak is over half a perfect crystal's. Glassy ones have 0.15 to 0.4 of it, and some lie between.", "The hybrid's gaps of these glasses can miss those of real films by about 2 eV either way. Silica's is 9.9 eV against a measured 8.9 (Afanas'ev and Stesmans, 2000), and MgO's barriers on GaN are 2.3 eV for holes and 0.1 for electrons, against a measured 1.2 and 2.8 (Supardan and colleagues, 2019)."], "percent_of_stacks_with_a_gap": 100.0, "channel_gap_ev": 3.137, "values": {"electron_barrier_ev": 1.021, "hole_barrier_ev": 2.455, "insulator_gap_ev": 6.613, "density_g_cm3": 5.755, "optical_permittivity": 3.105}, "standard_errors_of_sampling": {"electron_barrier_ev": 0.118, "hole_barrier_ev": 0.119, "insulator_gap_ev": 0.069, "density_g_cm3": 0.083, "optical_permittivity": 0.04}, "partly_crystallised_but_counted_with_the_rest": {"stacks": "0 of 10", "cells_of_the_glass": "0 of 6"}, "definitions": "The barrier for holes is the channel's valence edge less the insulator's, and that for electrons is the insulator's conduction edge less the channel's. By our own rule, the glass's valence edge passes over one filled level for every 20 anions, which in oxides usually puts it 0.2 to 0.7 eV under the highest, and with nitrogen can put it further. Its conduction edge passes over up to as many empty levels that are spread over fewer than ten atoms.", "run_times": ["r²SCAN and HSE06 on the channel's crystal in our DFT code (8 atoms): 8 s on 16 vCPUs (Intel Xeon).", "melt, quench and vibrations of the glass with PET-MAD, 6 runs (108 atoms): 1,714 to 2,424 s each on 4 vCPUs (AMD EPYC).", "r²SCAN relaxation of the glass in our DFT code, 6 runs (108 atoms): 284 to 584 s each on 16 vCPUs (Intel Xeon).", "levels of the glass in our DFT code, once with HSE06 and twice with dielectric-dependent PBE0, 6 runs (108 atoms): 328 to 396 s each on 16 vCPUs (Intel Xeon).", "melt and quench of the insulator on the channel with PET-MAD, 10 runs (280 atoms): 717 to 1,621 s each on 16 vCPUs (AMD EPYC, Intel Xeon).", "r²SCAN relaxation of the stack in our DFT code, 10 runs (376 atoms): 238 to 366 s each on 16 vCPUs (Intel Xeon)."]}